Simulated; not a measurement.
{"formula": "BaAg2SnTe4", "space_group": "I222", "property": "Mössbauer parameters", "of": {"nucleus": "119Sn"}, "method": {"name": "r²SCAN+rVV10", "program": "dft", "known_error": "In our tests its isomer shifts missed 27 measured ones by 0.12 mm/s on average, and its splittings were typically a quarter off, and too large for tin(II)."}, "notes": ["The parameters are for atoms at rest. Velocities are for the γ ray of 23.87 keV. The splitting has the sign of eQVzz, for the excited level's tabulated quadrupole moment Q of −132 mb (Stone, IAEA, INDC(NDS)-0833, 2021).", "The isomer shift is against CaSnO₃ or SnO₂, from the density at the nucleus by a straight line that is fitted to the measured shifts of 27 sites. How well it ranks similar crystals hasn't been tested.", "Spin–orbit coupling is left out, which can move the gradients at and beside Sn and Te. In our tests it moved some heavy elements' by next to nothing, and Bi's in Bi₂Se₃ by over half.", "The remaining notes are on the crystal's structure and ground state.", "r²SCAN+rVV10 puts Cu's and Ag's filled d levels too high, so such a compound's gap is typically 0.6 to 1.1 eV too narrow, and can close."], "caution": "The crystal's structure or ground state is in some doubt; see the notes after the results.", "values": {"sites": {"Sn": {"isomer_shift_mm_per_s": 1.88, "quadrupole_splitting_mm_per_s": -0.12, "Vzz_1e21_V_per_m2": 1.35, "asymmetry": 0.39, "Vzz_axis": "along c"}}}, "structure": {"cell": {"a": 7.592, "b": 8.044, "c": 8.778}, "sites": [["Ag", "4i", 0, 0, 0.3318], ["Ba", "2b", 0.5, 0, 0], ["Sn", "2d", 0, 0.5, 0], ["Te", "8k", 0.2117, 0.2999, 0.1785]], "relaxed_in": "r²SCAN+rVV10", "starting_structure": "a calculated one, made by putting other elements into a structure from the Materials Project or the Crystallography Open Database and relaxing it with the learned potential PET-OMat"}, "ground_state": {"method": "r²SCAN+rVV10", "program": "dft", "energy_above_hull_meV_per_atom": 35, "magnetic_order": "none"}, "notes_on_the_results": {"notes": ["By Löwdin's projections, Sn's valence shell holds 1.38 s and 2.27 p electrons, of which the p orbital along the axis of Vzz holds 0.75 electrons, and the two across it 0.76 each on average. These counts move charge from anions to cations, so they compare only between sites with like neighbours, and to about 0.03 electron. In our tests an imbalance of under 0.2 electron followed the gradient poorly. In a few test crystals an s electron was worth about +3.6 mm/s of shift, and a p electron −0.4.", "The remaining notes are on the crystal's structure and ground state.", "Another structure of this formula, one from our own calculations in space group Ama2, lies 19 meV per atom below the crystal."]}, "run_times": {"this_property": ["r²SCAN+rVV10 single point with electric field gradients (8 atoms, 192 k-points): 30 s on 4 vCPUs (AMD EPYC).", "r²SCAN+rVV10 single point (8 atoms, 192 k-points): 43 s on 4 vCPUs (AMD EPYC).", "Together these used 4.9 vCPU-minutes."]}}